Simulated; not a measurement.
{"formula": "In2O3", "space_group": "Ia-3", "property": "point defect", "of": {"defect": "W on In's site", "site": ["In", "24d", 0.2839, 0, 0.25]}, "method": {"name": "HSE06 supercell at one k-point, with the atoms relaxed from where r²SCAN left them after a search in PBEsol, and corrected for its size, with r²SCAN's changes of energy in a larger supercell of 160 atoms", "program": "VASP 6.6.1, with our DFT code for the band gap and the permittivities, and pydefect 0.10.1 for the correction", "known_error": "This sort of defect wasn't checked systematically, but donors' levels deeper than 0.1 eV were 0.3 eV from measured ones on average, and anion vacancies' 0.5 eV; those tests had no larger supercell and no relaxation in the hybrid. This method failed a later check on impurities of many sorts, though it would have passed without the cases in Ge. It missed 11 of 52 measured levels, and we allowed at most a fifth. With each missed one put at a band edge, it was off by 17% of the gap on average, and a guess of mid-gap by 24%. That leaves out 54 more, which it hadn't settled or hadn't been run for. Of the 33 in hosts other than Ge it missed 2, and was off by 9%, against that guess's 24%."}, "notes": ["Where W has a partly filled d or f shell, its levels are less sure, since its starting structures and spins are r²SCAN's, and a hybrid too can misplace such a shell.", "Only the nearest neighbours are listed, so longer bonds may be left out. An element's sites are numbered in the order in which the structure lists them.", "The remaining notes are on the crystal's structure and ground state.", "The gap of an oxide of Zn, Cd, In or tetravalent Sn in r²SCAN is often half the real one."], "caution": "Some of these results are doubtful; see the notes after them.", "values": {"host_band_gap_eV": 2.6, "stable_charges": null, "transition_levels": [{"charges": "+3/+2", "above_valence_band_eV": 2.23, "below_conduction_band_eV": 0.36}, {"charges": "+2/+1", "above_valence_band_eV": null, "below_conduction_band_eV": null}, {"charges": "+1/0", "above_valence_band_eV": null, "below_conduction_band_eV": null}], "capture_of_a_carrier": {"charge_before": 2, "captures": "hole", "zero_phonon_line_eV": 2.23, "relaxation_energy_eV": 0.96, "mean_phonon_energy_meV": 75, "huang_rhys_factor": 12.8, "classical_barrier_to_nonradiative_capture_eV": 0.42, "emission_peak_if_radiative_eV": 1.27, "emission_width_at_300_K_eV": 0.67}}, "structure": {"cell": {"a": 10.158}, "sites": [["In", "8a", 0, 0, 0], ["In", "24d", 0.2839, 0, 0.25], ["O", "48e", 0.0954, 0.1402, 0.6321]], "relaxed_in": "r²SCAN", "starting_structure": "a measured one from the Crystallography Open Database"}, "ground_state": {"method": "r²SCAN", "program": "our DFT code", "energy_above_hull_meV_per_atom": 0, "magnetic_order": "none"}, "notes_on_the_results": {"notes": ["Charges from +3 to +1 were calculated, in a supercell of 80 atoms whose images lie 10.2 Å apart. There, at one mean-value k-point, away from Γ, VASP relaxed 19 defect structures with PBEsol, and then, with r²SCAN, the best at each charge that the defect held. A relaxation stops, often at its first step in the second functional, once it is predicted to gain under 4 meV more in the first or 8 meV in the second, and that gain is counted. One that runs out of steps may have up to 50 meV left. The size correction (after Kumagai and Oba) uses a static permittivity of 10.5. Each of two sites of In had its own search through the charges. The numbers here are for the site In2, on which the defect costs least in PBEsol at a charge of +3.", "VASP then relaxed the perfect cell and two of the defect's structures in HSE06, on the same lattice. The perfect cell's atoms hardly moved. The valence-band top is the perfect cell's highest level, moved by r²SCAN's step from its k-point to the true top, and the gap of 2.6 eV is HSE06's by our DFT code.", "With r²SCAN, VASP also relaxed the states that are stable or nearly so in a larger supercell, of 160 atoms whose images lie 14.4 Å apart, and corrected them likewise. That changed their energies by −0.01 eV at +3 and −0.05 eV at +2. HSE06 wasn't run in that cell, and its energies at those charges are given the same changes.", "As the Fermi level rises through the gap, the defect's charge seems to go from +3 to +2, then +1, then 0. (+3/+2) lies 2.23 eV above the valence-band top and 0.36 eV below the conduction-band bottom. (+2/+1) isn't settled: at a charge of +1, a further electron may well be held like the one before it, but this method can't show by how much. (+1/0) isn't settled: at a charge of +1, a further electron may well be held like the one before it, but this method can't show by how much. It isn't known whether the defect can turn negative.", "Counting from the valence-band top, the study from r²SCAN's energies, in the same gap, has (+3/+2) at 2.01 eV; (+2/+1) not settled; (+1/0) not settled. That study's energy at a charge of +2 isn't plain r²SCAN's, whose self-interaction tends to spread a carrier. The trapped electron's energy is taken from its orbital, as calculated in the same structure without that carrier. Not all of that study's levels are settled.", "At a charge of +3, it has 6 O at 1.86 to 2.10 Å, where In had 6 O at 2.14 to 2.22 Å. At a charge of +2, with one unpaired electron and 86% of the atoms' spin on one W, it has 6 O at 1.92 to 2.10 Å, where In had 6 O at 2.14 to 2.22 Å.", "The defect's own relaxation in HSE06 gained 0.02 eV at +3 and 0.00 eV at +2. With self-interaction taken out, the study in r²SCAN traps an electron 0.59 eV from the conduction-band bottom, at a charge of +2. Methods can differ by half an eV or more on such a carrier, even on one structure.", "At a charge of +2 the defect can capture a hole from the valence-band top, which frees 2.23 eV. The atoms then move, by 1.6 amu^½ Å in mass-weighted distance, and give 0.96 eV to phonons, so the emission peaks at 1.27 eV. Of that relaxation, 0.32 eV is the correction for the cell's size, mostly for the ions' polarisation beyond it. The motion and its forces are only those within the cell. By the forces that set off that motion, the phonons' mean energy is 75 meV, and so the Huang–Rhys factor is 13. That makes the band 0.63 eV wide at half its height in the cold, and 0.67 eV at 300 K. The two states' parabolas cross 0.42 eV up, which is the classical barrier to capture without light. Any error in HSE06's gap passes into these energies. Stiff modes rule the phonons' mean energy, so the Huang–Rhys factor is a lower bound. In our one test, HSE06 put the emission of C in GaN 0.6 eV too low.", "The levels on the other site are only for information, and are from r²SCAN's energies in the first supercell, counted from HSE06's valence-band top. On In1 it costs 0.37 eV more in mid-gap, and has (+3/+2) at 1.87 eV; (+2/+1) not settled; (+1/0) not settled. So a lower state on another site may have been missed.", "HSE06 often makes so wide a gap too narrow, by a few tenths of an eV or, in the widest, by over 2 eV, so levels may lie further from one edge or both than is given, and one just inside the true gap may be missed."]}, "run_times": {"this_property": ["Our DFT code, r²SCAN single point (40 atoms, 3×3×3 k-mesh): 7 s on 4 vCPUs (AMD EPYC).", "Our DFT code, HSE06 single point with band energies (40 atoms, 3×3×3 k-mesh, bands at 4 k-points): 1.7 min on 32 vCPUs (AMD EPYC).", "Our DFT code, r²SCAN single point with band energies (40 atoms, 32 k-points, bands at 4 k-points): 18 s on 4 vCPUs (AMD EPYC).", "Our DFT code, r²SCAN DFPT Γ-point phonons, permittivity and Born charges with their ground state (40 atoms, 3×3×3 k-mesh, 3×3×3 k-mesh for the density and further k-points of its own for the field's response): 2.6 min on 16 vCPUs (AMD EPYC).", "pydefect, finite-size charge corrections, 37 runs: 2 to 4 s each on 4 vCPUs, summing to 86 s.", "Its runs, timed or not, include those on the perfect crystal, and the semilocal search for the defect's structures."]}}